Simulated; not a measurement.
{"formula": "Nb2Pd3Se8", "space_group": "Pbam", "property": "point defect", "of": {"defect": "Br on Se's site", "site": ["Se", "4h", 0.0672, 0.3756, 0.5]}, "method": {"name": "DD-RSH-CAM supercell at one k-point, with the atoms held where r²SCAN left them after a search in PBEsol, and corrected for its size", "program": "VASP 6.6.1, with our DFT code for the band gap and the permittivities, and pydefect 0.10.1 for the correction", "known_error": "Seventeen donors' levels were 0.19 eV from measured ones on average, but the six deeper than 0.1 eV were 0.4 off and the worst 1.7."}, "notes": ["VASP then ran DD-RSH-CAM on three of the defect's structures and on the perfect cell, with the atoms held. Those are the states that were stable in r²SCAN or might become so, and the hybrid hasn't tested any other charge. The valence-band top is the perfect cell's highest level, moved by r²SCAN's step from its k-point to the true top, and the gap of 1.0 eV is DD-RSH-CAM's by our DFT code. DD-RSH-CAM's share of exact exchange falls from 100% at short range to 8% at long range, which is the inverse of the crystal's electronic permittivity, and is half way between at 0.4 Å. Where a band edge is made of d levels whose shell isn't full, DD-RSH-CAM's gap can be far too wide: by 1 to 3 eV in the monoxides from MnO to NiO (Liu et al., 2020, J. Phys.: Condens. Matter 32, 015502). In our tests it is 0.7 eV too wide in TiO₂, whose shell is empty, and in LiCoO₂, whose cobalt has no moment, it is 6.5 eV where HSE06 gives 4.2.", "Only the nearest neighbours are listed, so longer bonds may be left out."], "caution": "Some of these results are doubtful; see the notes after them.", "structure": {"cell": {"a": 11.029, "b": 15.384, "c": 3.592}, "sites": [["Pd", "2a", 0, 0, 0], ["Pd", "4g", 0.1398, 0.2776, 0], ["Nb", "4h", 0.2, 0.8776, 0.5], ["Se", "4g", 0.0316, 0.8427, 0], ["Se", "4g", 0.2227, 0.0011, 0], ["Se", "4h", 0.0672, 0.3756, 0.5], ["Se", "4h", 0.2341, 0.7131, 0.5]], "relaxed_in": "r²SCAN", "starting_structure": "a calculated one from the Materials Project"}, "values": {"host_band_gap_eV": 1.0, "stable_charges": [1, 0], "further_charges_may_be_stable": true, "transition_levels": [{"charges": "+1/0", "above_valence_band_eV": 0.84, "below_conduction_band_eV": 0.16}]}, "ground_state": {"method": "r²SCAN", "program": "our DFT code", "energy_above_hull_meV_per_atom": 0, "magnetic_order": "none"}, "notes_on_the_results": {"notes": ["Charges from +1 to −1 were calculated, in a supercell of 78 atoms whose images lie 10.8 Å apart. There, at one mean-value k-point, away from Γ, VASP relaxed twelve defect structures with PBEsol, and then, with r²SCAN, the best at each charge that the defect held. A relaxation stops, often at its first step in the second functional, once it is predicted to gain under 4 meV more in the first or 8 meV in the second, and that gain is counted. One that runs out of steps may have up to 50 meV left. The size correction (after Kumagai and Oba) uses a static permittivity of 12.9 to 19.2 by axis. Of three sites it is on the one that is lowest at a charge of +1, by 0.01 and 0.28 eV in PBEsol. Its other charges were started only there, and on another site its levels may differ. Of the four sites that Se has, only three were calculated.", "As the Fermi level rises through the gap, the defect's charge goes from +1 to 0. (+1/0) lies 0.84 eV above the valence-band top and 0.16 eV below the conduction-band bottom. No negative state was found to be stable in the gap (though the crossing (0/−1) lies only 0.24 eV inside the conduction band).", "Counting from the valence-band top, the study from r²SCAN's energies, in HSE06's gap of 1.0 eV, has (+1/0) at 0.80 eV. That puts (+1/0) 0.21 eV below HSE06's conduction-band bottom.", "At a charge of +1, it has 2 Pd at 2.56 Å and 1 Nb at 2.70 Å, where Se had 2 Pd at 2.48 Å and 1 Nb at 2.57 Å. At a charge of 0, with one unpaired electron and 56% of the atoms' spin on two Pd and one Nb, it has 2 Pd at 2.61 Å and 1 Nb at 2.71 Å, where Se had 2 Pd at 2.48 Å and 1 Nb at 2.57 Å.", "This method has missed carriers that trap themselves on low-spin Co in its oxides, so it may miss one on Pd here, and a level near a band edge may in truth be deeper. At a charge of −1 the extra electrons spread widely from each of the search's usual starting structures that settled in PBEsol, whose conduction band lies too low. So four distorted starting structures were relaxed again at a k-point where that band lies 0.38 eV higher. None gave a settled structure with those electrons localised in the gap. A DX centre isn't ruled out.", "The remaining notes are on the crystal's structure and ground state.", "At its size, the gap in r²SCAN is typically 20 to 40% too narrow, by our tests, and can be under half the real one."]}, "run_times": {"this_property": ["Our DFT code, r²SCAN DFPT permittivity and Born charges with their ground state (26 atoms, 72 k-points, further k-points of its own for the field's response): 2.7 min on 16 vCPUs (AMD EPYC).", "Our DFT code, RPA@r²SCAN dielectric matrix at one q-point with its ground state (26 atoms, 3 k-points, 2,542 empty bands, 100 eV screening cutoff): 96 s on 16 vCPUs (AMD EPYC).", "Our DFT code, DD-RSH-CAM single point, 2 runs (26 atoms, 24 k-points): 7.5 to 8.3 min each on 32 vCPUs (Intel Xeon).", "Our DFT code, DD-RSH-CAM's screened stand-in single point with band energies (26 atoms, 24 k-points, bands at 4 k-points): 7.5 min on 32 vCPUs (Intel Xeon).", "Our DFT code, r²SCAN single point (26 atoms, 20 k-points): 37 s on 4 vCPUs (Intel Xeon).", "Our DFT code, HSE06 single point with band energies (26 atoms, 24 k-points, bands at 4 k-points): 7.4 min on 32 vCPUs (Intel Xeon).", "Our DFT code, HSE06 single point (26 atoms, 24 k-points): 7.0 min on 32 vCPUs (Intel Xeon).", "Our DFT code, r²SCAN single point with band energies (26 atoms, 32 k-points, bands at 4 k-points): 84 s on 4 vCPUs (Intel Xeon).", "Our DFT code, r²SCAN DFPT Γ-point phonons, permittivity and Born charges with their ground state (26 atoms, 72 k-points, further k-points of its own for the field's response): 11 min on 16 vCPUs (Intel Xeon).", "pydefect, finite-size charge corrections, 20 runs: 2 to 3 s each on 4 vCPUs, summing to 41 s.", "Its runs, timed or not, include those on the perfect crystal, and the semilocal search for the defect's structures."]}}